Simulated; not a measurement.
{"formula": "VSeS", "space_group": "P3m1", "property": "optical response and colour of a metal", "method": {"name": "r²SCAN+rVV10", "program": "dft", "known_error": "In our tests on 21 metals, its reflectance near 633 nm missed the measured one by 4 percentage points in the median, but by 19 to 28 in copper, TiN and AuAl₂, and in an earlier test by 38 in VN."}, "notes": ["The spectrum is that of independent particles, without local fields or spin–orbit coupling. The free electrons' damping isn't calculated, but taken as 0.1 eV. The transitions between bands are smeared by 0.1 eV, and their lifetimes, which would smooth peaks and dips, are left out.", "A reflectance is a flat surface's at normal incidence, and the colour is that of its mirror reflection in daylight. They and ε are means over polarisations. The film is free-standing and has that mean ε, and the sunlight is AM1.5G. The sphere is far smaller than the wavelength, and a value for a range is a mean over photon energy.", "These are the figures of the magnetic order that is given, and can change much with that order. The plasma energy and colour can be far off if the moments are false. Local fields would change ε most for light polarised perpendicular to its layers.", "The lowest plasmon is taken as the first energy at which ε₁ rises through zero with an ε₂ under 2, or under 5 if that zero is sharp. The strongest peak of energy loss can lie far higher.", "The remaining notes are on the crystal's structure and ground state.", "Without a U, r²SCAN+rVV10 can turn an insulating sulfide or selenide with moments into a metal, as r²SCAN did GaV₄S₈ in our tests, though most such metals had no gap in HSE06 either.", "r²SCAN+rVV10 can give a metal moments that are too large, or that the real one lacks, and can choose the wrong order."], "caution": "The crystal's structure or ground state is in some doubt; see the notes after the results.", "values": {"unscreened_plasma_energy_of_free_electrons_eV": 1.38, "least_unscreened_plasma_energy_over_polarisations_eV": 0.35, "polarisation_of_plasmon_and_onset": "across c", "lowest_plasmon_eV": 7.3, "interband_onset_eV": null, "reflectance_percent": {"450 nm": 33, "550 nm": 45, "633 nm": 47, "650 nm": 46}, "permittivity_at_633_nm": {"ε1": 4.8, "ε2": 16}, "interband_ε2": {"0.5 eV": 20, "0.75 eV": 20, "1 eV": 23, "1.25 eV": 21, "1.5 eV": 12, "2 eV": 16, "3 eV": 7.4, "5 eV": 7.9}, "colour_CIELAB": {"L*": 73, "a*": -1, "b*": 14, "C*": 14}, "sunlight_absorbed_by_an_opaque_piece_percent": 56, "daylight_through_a_10_nm_film_percent": 37, "width_of_hyperbolic_range_eV": 0.0, "absorption_of_a_small_sphere_in_water_um2_per_um3": {"400 to 700 nm": 16, "700 to 1350 nm": 4.4}, "mean_interband_ε2_from_800_to_2500_nm": 20}, "structure": {"cell": {"a": 3.333, "c": 5.948}, "sites": [["V", "1a", 0, 0, 0], ["Se", "1b", "1/3", "2/3", 0.2694], ["S", "1c", "2/3", "1/3", 0.774]], "relaxed_in": "r²SCAN+rVV10", "starting_structure": "a calculated one from the Alexandria database"}, "ground_state": {"method": "r²SCAN+rVV10", "program": "dft", "energy_above_hull_meV_per_atom": 40, "magnetic_order": "ferromagnetic", "kind_of_order_is_decided_in_this_method": false}, "notes_on_the_results": {"notes": ["The free electrons' plasma energy is 1.38 eV (1.7 across c and 0.4 along c). The plasmon is given for light polarised across c, where the crystal conducts best. That polarisation's ε₁ first rises through zero at 0.19 eV, but with an ε₂ of 72 that is too damped to count as a plasmon. The lowest zero that is sharp, or has little loss, is the plasmon at 7.30 eV. By axis, the lowest plasmons are: 7.30 eV (a zero at 0.19 eV is too damped) across c and none under 8 eV (a zero at 5.62 eV is too damped) along c.", "Up to 8 eV, the mean ε₂ of the transitions between bands has local peaks of 25 at 1.1 eV and 13 at 3.8 eV. For light polarised across c, the ε₂ of the transitions between bands is already over 1 at 0.3 eV, the lowest energy that is looked at, so no onset is given. A clear window, in which it stays under 1 just above the plasmon, is looked for only where the plasmon lies under 5 eV.", "At 633 nm, by axis, ε is 0.85 + 20i across c and 13 + 6.7i along c. Depending on the polarisation, it reflects 53% across c and 35% along c, a contrast of 18 points.", "Between 0.5 and 5 eV, a small sphere of it in water absorbs with its most prominent peak at 2.65 eV, where its cross-section for each volume is 23 μm² per μm³ and ε is 0.47 + 7.8i for the polarisation that absorbs most. By 5 eV that cross-section has risen further, to 65. The sphere's plasmon needs ε₁ near −3.5 and a small ε₂.", "From 5.62 eV to 6.69 eV, ε₁ is negative for one polarisation and positive for another, and that is the widest of several such stretches. But to count as hyperbolic it has to be larger in size than ε₂ in both, and no such range is 0.05 eV wide. Within that stretch it comes nearest at 5.96 eV, where ε is −2.0 + 4.7i across c and 1.0 + 5.4i along c.", "The remaining notes are on the crystal's structure and ground state.", "The magnetic order is undecided, since the lowest states are too close to rank with confidence."]}, "run_times": {"this_property": ["r²SCAN+rVV10 single point with independent-particle optics (3 atoms, 4,608 k-points, 42 bands, k·p interpolation between the k-points, spin-polarised): 24 s on 16 vCPUs (AMD EPYC)."]}}